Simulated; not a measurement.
{"formula": "Y3Mg3PdCuAg", "space_group": "P-6", "property": "plasma frequency and Fermi velocity", "method": {"name": "r²SCAN", "program": "The DFT code and BoltzTraP2 26.3.1", "known_error": "In our tests on 28 metals, its plasma frequencies missed the measured ones by 13% in the median and were mostly too high, most of all in the magnets Fe and FeSn, at 1.7 and 2.6 times the measured."}, "notes": ["BoltzTraP2 interpolated the bands from 833 irreducible k-points. The sums over the Fermi surface are at 300 K, without spin–orbit coupling. The plasma frequency is Drude's, unscreened. All electrons are taken to have one mean free path λ, which isn't calculated. Correlations that make electrons heavier are left out."], "structure": {"cell": {"a": 7.56, "c": 4.03}, "sites": [["Y", "3j", 0.3193, 0.07, 0], ["Mg", "3k", 0.0939, 0.6658, 0.5], ["Pd", "1b", 0, 0, 0.5], ["Cu", "1c", "1/3", "2/3", 0], ["Ag", "1f", "2/3", "1/3", 0.5]], "relaxed_in": "r²SCAN", "starting_structure": "a calculated one from the Open Quantum Materials Database"}, "values": {"plasma_frequency_eV": 3.75, "rms_fermi_velocity_1e5_m_per_s": 3.81, "resistivity_times_mean_free_path_1e-16_ohm_m2": 14.7, "lowest_plasma_frequency_eV": 2.92, "highest_plasma_frequency_eV": 5.01, "resistivity_times_mean_free_path_along_best_axis_1e-16_ohm_m2": 8.26, "resistivity_times_mean_free_path_along_worst_axis_1e-16_ohm_m2": 24.0}, "ground_state": {"method": "r²SCAN", "program": "dft", "energy_above_hull_meV_per_atom": 0, "magnetic_order": "none"}, "notes_on_the_results": {"notes": ["The plasma frequency is 2.92 eV in the ab plane and 5.01 along c, with a root mean square of 3.75. On their own k-mesh, these sums have 0.82 states per eV and atom at the Fermi level.", "The resistivity times λ is 24.0 × 10⁻¹⁶ Ω m² in the ab plane and 8.26 along c, with a harmonic mean of 14.7."]}, "run_times": {"this_property": ["r²SCAN single point with band energies (9 atoms, 270 k-points, bands at 56 k-points): 23 s on 4 vCPUs (AMD EPYC).", "r²SCAN single point with band energies, 6 runs (9 atoms, 270 k-points): from 14 s (bands at 126 k-points) to 31 s (bands at 833 k-points) on 16 vCPUs (AMD EPYC), summing to 2.4 min.", "BoltzTraP2, band interpolation and Boltzmann transport, 4 runs (9 atoms, 6 bands): from 6 s (56 irreducible k-points) to 12 s (833 irreducible k-points) on 4 vCPUs (AMD EPYC), summing to 31 s.", "Together these used 41 vCPU-minutes."]}}